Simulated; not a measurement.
{"formula": "La4Ag3Au", "space_group": "Pm", "property": "Bader charges", "method": {"name": "r²SCAN, with Bader's analysis of the density", "program": "our DFT code", "known_error": "In our tests on over 100 crystals, our DFT code's and VASP's mean charges of an element differed by 0.01 e in the median, and by about 0.3 e at most, in perchlorates, where our DFT code's match a calculation with all the electrons."}, "notes": ["A Bader charge is not an oxidation state: in a salt it's usually smaller, and in an alloy it also counts how the atoms share the space.", "Our own script averages the atoms' charges, and gives any maximum of the density on a bond between two like atoms of a non-metal or metalloid to those atoms.", "Electrons between the atoms, as in an electride, count as an atom's unless the density has a maximum there.", "The values leave out spin–orbit coupling."], "values": {"mean_charges_e": {"La": 1.31, "Ag": -1.21, "Au": -1.63}, "mean_basin_volumes_Å3": {"La": 26.1, "Ag": 29.9, "Au": 32.7}}, "structure": {"cell": {"a": 5.964, "b": 4.941, "c": 7.703, "beta": 89.96}, "sites": [["La", "1a", 0, 0, 0], ["La", "1a", 0.2136, 0, 0.5105], ["La", "1b", 0.4825, 0.5, 0.136], ["La", "1b", 0.7199, 0.5, 0.6434], ["Ag", "1a", 0.5011, 0, 0.8601], ["Ag", "1a", 0.7164, 0, 0.3558], ["Ag", "1b", 0.98, 0.5, 0.2838], ["Au", "1b", 0.2181, 0.5, 0.7803]], "relaxed_in": "r²SCAN", "starting_structure": "a calculated one from the Open Quantum Materials Database"}, "ground_state": {"method": "r²SCAN", "program": "our DFT code", "energy_above_hull_meV_per_atom": 0, "magnetic_order": "none"}, "run_times": {"this_property": ["Our DFT code, r²SCAN single point with Bader charges (8 atoms, 400 k-points): 24 s on 16 vCPUs (AMD EPYC)."]}}